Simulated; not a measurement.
{"film": "amorphous In₂O₃", "defect": "one added H", "method": "Plane-wave PAW DFT in VASP 6.6.1, with the potentials In_d, Ga_d_GW, Zn, O and H, at 450 eV, in a periodic amorphous cell of about 72 metal atoms, made self-consistent at the one k-point (¼, ¼, ¼). Each run begins with a rough one in PBEsol, which in a charged cell gives a BRMIX warning, as it starts from neutral atoms. Every run is a single point at a structure that r²SCAN relaxed in our DFT code, in a cell that a learned potential had quenched. A defect's structure is a minimum from a search about one site. It needn't be the lowest there, nor its charge the stable one. The cell has one defect for about 100 O, and a uniform background cancels any charge. Its O are matched to the perfect film's by the least movement, which also names any vacant site, and a distance from the defect is from the nearest of that site and its H. r²SCAN and LAK are meta-GGAs, and HSE06 is a screened hybrid. A shift is a core electron's binding energy, as XPS sees it, less its element's mean in the perfect cell. An initial-state shift has no hole, and is that of the depth of r²SCAN's 1s level, for the metals too. A shift with the hole comes from the cost in total energy of taking an electron from one atom's O 1s, In 3d, Ga 2p or Zn 2p shell and out of the cell, while the valence electrons relax, without spin, and the atoms and the other core electrons are held. That cost less the 1s level's depth is set against its mean over eight O, or two atoms of that metal, drawn at random from the perfect cell, and the difference is added to the initial-state shift. A defect's cell is aligned with the perfect one on the levels of the half of the atoms that lie furthest from the defect. The atoms described are any hydroxyl's O, the nearest metal to any H on metal and, where electrons are trapped, the nearby metal or pair of metals whose spheres gain most s electrons in r²SCAN. Beside an H, those must also match the metals that hold the electrons in our DFT code. If that leaves no O or no metal, the most changed one is added, which is that within 4 Å whose 1s level the defect moves most, up or down. In, Ga and Zn count as bonded to O within 2.65, 2.35 and 2.5 Å, and to H within 2.45, 2.2 and 2.25, and H to O within 1.3.", "film's_making": "The film is modelled by 7 cubic, periodic and stoichiometric cells of 180 atoms, with no surface and no hydrogen of their own. A learned potential cooled each from a melt, at 30 K/ps from 1,900 to 700 K, at no pressure. Most compositions were cooled more slowly, but those like this one then tend to crystallise. 5 more of this film's cells were dropped for beginning to crystallise. r²SCAN relaxed the cells to zero pressure, though a cube keeps a shear stress of about 1 GPa, and aged them: it put a vacancy (neutral, and +2) or a proton at each O, or a hydride beside each metal atom, relaxed, undid that and relaxed again, and kept any form that was over 0.04 eV lower with no O–O or metal–metal bond. A wider search can still find lower ones. A sputtered or ALD film isn't made so, and its structure may differ.", "known_errors": "An initial-state shift can have the wrong sign beside a defect: in our first 450 or so defects, r²SCAN's hole added 0.4 to 1.0 eV at a hydroxyl, and took 0.3 to 1.0 eV from a metal with trapped electrons, 0.2 ± 0.1 from a hydride's metal and 0.1 ± 0.2 from an O beside a vacancy. Beside a charged defect that was alone, with no free carriers, the shifts would be roughly 0.2 eV higher for each positive charge and lower for each negative one, which can be 100% of them, and that isn't added. The few drawn atoms leave the zero of the shifts with a hole unsure by about 0.04 eV, or 8% of a shift of 0.5 eV. In five defects' cells, a cutoff of 600 eV or four k-points moved r²SCAN's shifts by at most 0.01 eV, or 2% of their mean size. Between gases, such shifts were within about 5% of those of PySCF with all electrons, though each metal had only two or three gases. No larger cell was tried, and no second code has repeated a film.", "lab_check": "Against hydroxyls' measured O 1s shifts in eight crystalline hydroxides and oxyhydroxides, r²SCAN's were 14% (0.16 eV) off on average, mostly too small, which passes our bar of 25%. LAK's and HSE06's were 12% off. In amorphous InGaZnO₄, ZnGa₂O₄ and ZnAl₂O₄, seven separations of O 1s from a metal's line, less the same in that metal's own oxide, were 92% (0.23 eV) off in r²SCAN, which misses that bar, though the sources themselves scatter by 0.1 to 0.3 eV. The shifts of metal–metal bonds in GaSe and InSe had the right sign and were 33% too small, but are too few for a test. No shift at a vacancy or a hydride was checked.", "series": "XPS shifts: added H atoms in amorphous In₂O₃", "cell": {"name": "cell 3, site 75", "atoms_with_no_defect": "In72 O108", "side_Å": 13.46, "film's_density_g/cm³": 6.77}, "charge": "+1", "hydrogen_is": "a hydroxyl", "atoms_within_4_Å_of_the_defect_or_described_below,_by_their_numbers_in_this_cell,_xyz_in_Å": "H 180: 0.00 0.00 0.00; O 109: 0.49 0.86 0.12; O 149: -0.34 -1.66 -0.26; In 28: 2.47 0.28 -0.60; In 0: -0.83 2.50 -0.55; O 169: -0.73 -0.66 2.58; O 164: 1.26 -0.03 -2.47; In 61: 1.27 0.05 2.48; O 84: -2.34 1.55 0.61; In 11: -2.40 -1.50 -0.81; In 16: 0.71 -2.18 -2.04; In 32: 0.01 -2.98 1.28; O 75: -1.26 -1.38 -2.72; O 96: 2.65 -1.79 -0.90; In 42: -1.77 1.23 2.61; In 34: -0.61 0.68 -3.29; O 160: 3.06 0.56 1.45; O 115: 0.29 1.84 2.92; O 90: 1.83 -2.10 2.12; O 98: -1.92 1.93 -2.27; O 173: -3.11 -2.23 0.99", "atoms": [{"line": "O 1s of atom 109", "is": "a hydroxyl's O", "neighbours_(and_how_many_O_each_metal_has)": "In at 2.20 Å (5 O), In at 2.21 Å (5 O), In at 2.62 Å (6 O); H at 0.995 Å", "from_the_defect_Å": 1.0, "in_the_perfect_film": "In at 2.08 Å (5 O), In at 2.08 Å (5 O), In at 2.30 Å (6 O)", "moved_from_there_Å": 0.2, "initial-state_shift_in_r²SCAN_eV": 0.89, "of_which_the_change_from_the_perfect_film_eV": 1.56, "shift_with_the_hole_eV": {"r²SCAN": 1.49, "LAK": 1.65, "HSE06": 1.51}}, {"line": "In 3d of atom 28", "is": "the most changed metal within 4 Å", "neighbours": "O at 2.03, 2.10, 2.16, 2.20 and 2.25 Å; nearest metal In at 3.32 Å", "from_the_defect_Å": 2.56, "in_the_perfect_film": "O at 2.05, 2.08, 2.13, 2.19 and 2.23 Å; nearest metal In at 3.13 Å", "moved_from_there_Å": 0.11, "initial-state_shift_in_r²SCAN_eV": 0.31, "of_which_the_change_from_the_perfect_film_eV": 0.47, "shift_with_the_hole_eV": {"r²SCAN": 0.38, "LAK": 0.37, "HSE06": 0.4}}], "other_atoms_within_4_Å": {"columns": "the atom (and its neighbours), its distance from the defect in Å, its initial-state shift in r²SCAN, and the change in that from the perfect film, in eV", "rows": ["O 149 (In3) 1.71 0.27 0.46", "In 0 (5 O) 2.69 0.56 0.40", "O 169 (In3) 2.76 -0.05 0.18", "O 164 (In4) 2.77 0.55 0.08", "In 61 (6 O) 2.79 -0.06 0.23", "O 84 (In3) 2.87 0.13 0.21", "In 11 (5 O) 2.94 0.09 0.13", "In 16 (6 O) 3.07 0.17 0.16", "In 32 (5 O) 3.24 0.00 0.19", "O 75 (In4) 3.30 0.34 0.12", "O 96 (In4) 3.32 0.36 0.17", "In 42 (5 O) 3.38 -0.08 0.13", "In 34 (5 O) 3.41 0.39 0.08", "O 160 (In4) 3.43 0.28 0.24", "O 115 (In3) 3.47 -0.24 0.16", "O 90 (In4) 3.50 -0.02 0.07", "O 98 (In3) 3.55 0.33 0.10", "O 173 (In3) 3.95 -0.52 0.07"]}, "initial-state_shifts_in_r²SCAN_of_the_cell's_107_O_other_than_a_hydroxyl's": {"mean_change_from_the_perfect_film_of_the_11_within_4_Å_eV": 0.17, "greatest_eV": {"here": 0.93, "at_the_same_sites_in_the_perfect_film": 0.77}, "number_over_+0.8_eV": {"here": 1, "at_the_same_sites_in_the_perfect_film": 0}}, "rough_addition_to_the_shifts_beside_the_defect_if_it_were_alone,_with_no_background_or_free_carriers,_as_a_point_charge_in_the_film's_calculated_static_permittivity_eV": 0.16, "mean_seconds_for_one_hole_on_16_vCPUs,_with_the_last_two_starting_from_r²SCAN's_orbitals": {"the start in PBEsol": 242, "r²SCAN": 386, "LAK": 565, "HSE06": 2558}, "run_times": ["r²SCAN ground state, with core levels and field gradients, in VASP, 2 runs (180 to 181 atoms): 461 to 530 s each on 16 vCPUs (AMD EPYC, Intel Xeon).", "single points with a core hole in r²SCAN, then LAK, then HSE06, in VASP, 2 runs (181 atoms): 3,507 to 4,000 s each on 16 vCPUs (AMD EPYC).", "LAK ground state, with core levels and field gradients, in VASP (181 atoms): 761 s on 16 vCPUs (AMD EPYC).", "HSE06 ground state, with core levels and field gradients, in VASP (181 atoms): 3,194 s on 16 vCPUs (AMD EPYC)."]}